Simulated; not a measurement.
{"formula": "Ba3CeTe7", "space_group": "Imm2", "property": "orbital make-up of the electronic states", "method": {"name": "r²SCAN+rVV10, with Löwdin's projections of the states", "program": "our DFT code", "known_error": "In our tests on 61 crystals, our DFT code and VASP agreed within 0.05 eV on a centre and 1 point on a share nine times in ten, but another choice of orbitals often changes a share by 10 to 60% of itself, and typically moves a centre by 0.1 eV, or by 0.3 for an early metal's d and 0.7 for a metal's p."}, "notes": ["Our DFT code projects the states on free atoms' orbitals, made orthogonal by Löwdin's method, and our own script averages over energy, so counts and shares are approximate.", "A shell's centre is the mean energy of the middle 80% of its filled states, over all its element's atoms, and its marks are the means around their 10% and 90% points. Its count includes its share of the bonds, so a formally empty shell has one too.", "Energies are from the valence-band top, and states are counted down to −12 eV, or −17 for Ba 5p, Ce 5d, Te 5s and Te 5p. A shell may have gaps between its marks, so its centre is a mean and needn't be a level. Weight in a distant band can pull a mark far out, and the centre too.", "The shares of the highest filled and the lowest empty state are means over any states that are degenerate with them. Those within 0.3 eV can differ, since a flatter band nearby can outweigh that state.", "The rest of the states lies in shells that aren't named, such as most elements' outer s, or in no orbital, as between the atoms. Most metals' empty p shells aren't projected on, so their neighbours' counts and shares take in part of that weight.", "The empty d shell of Ba is projected on for the shares, and not for the counts.", "The d shells of Ba and Ce are wide enough to take in part of the neighbours' states, so their weight in the filled states can be too high.", "These states are calculated without spin–orbit coupling, which would split Ba 5p, Ce 4f and Te 5p.", "The remaining notes are on the crystal's structure and ground state.", "r²SCAN leaves the 4f electron of trivalent Ce at the Fermi level, which can make an insulator a metal. A partly filled 4f shell has several states in r²SCAN, and a calculation can end in one that is up to 0.1 eV per atom above the lowest."], "caution": "The crystal's structure or ground state is in some doubt; see the notes after the results.", "values": {"filled_shells": {"Ba 5p": {"electrons_per_atom": 6.0, "centre_eV": -12.94, "lower_mark_eV": -13.2, "upper_mark_eV": -12.3}, "Ce 5d": {"electrons_per_atom": 2.2, "centre_eV": null, "lower_mark_eV": null, "upper_mark_eV": -0.9}, "Ce 4f": {"electrons_per_atom": 1.1, "centre_eV": -0.61, "lower_mark_eV": -1.5, "upper_mark_eV": -0.2}, "Te 5s": {"electrons_per_atom": 1.8, "centre_eV": -10.13, "lower_mark_eV": -12.1, "upper_mark_eV": -8.7}, "Te 5p": {"electrons_per_atom": 4.7, "centre_eV": -1.72, "lower_mark_eV": -3.6, "upper_mark_eV": -0.3}}, "shares_within_0.3_eV_of_the_valence_band_top_percent": {"Te 5p": 79, "Ce 4f": 9, "Ba 5d": 8, "Ce 5d": 1, "the rest": 2}, "shares_within_0.3_eV_of_the_conduction_band_bottom_percent": {"Ce 4f": 90, "Te 5p": 7, "Ba 5d": 1, "Ce 5d": 1, "the rest": 1}, "shares_of_the_highest_filled_state_percent": {"Te 5p": 71, "Ce 4f": 22, "Ba 5d": 4, "Ce 5d": 1, "the rest": 1}, "shares_of_the_lowest_empty_state_percent": {"Te 5p": 76, "Ba 5d": 11, "Te 5s": 6, "Ce 4f": 3, "Ce 5d": 1, "the rest": 3}}, "structure": {"cell": {"a": 6.231, "b": 13.204, "c": 10.116}, "sites": [["Ba", "2a", 0, 0, 0], ["Ba", "4d", 0, 0.2607, 0.287], ["Ce", "2b", 0, 0.5, 0.9038], ["Te", "2a", 0, 0, 0.3503], ["Te", "4c", 0.278, 0, 0.6921], ["Te", "4d", 0, 0.2651, 0.9422], ["Te", "4d", 0, 0.3958, 0.6121]], "relaxed_in": "r²SCAN+rVV10", "starting_structure": "a calculated one, made by putting other elements into a structure from the Materials Project or the Crystallography Open Database and relaxing it with the learned potential PET-OMat"}, "ground_state": {"method": "r²SCAN+rVV10", "program": "our DFT code", "energy_above_hull_meV_per_atom": 60, "magnetic_order": "none"}, "notes_on_the_results": {"notes": ["Part of Ce 5d lies far down, among the s bands, which pull its lower mark down to −9.7 eV, and can pull its centre too, which comes out at −2.71 eV, so neither is given as a value.", "The highest energy at which Ba 5p holds most of the states is −12.78 eV, and the next band begins 0.65 eV above that.", "The remaining notes are on the crystal's structure and ground state.", "In r²SCAN+rVV10, a gap as narrow as this crystal's is often half the real one, or less.", "Its Ce comes out tetravalent, with no moment, which is doubtful in a compound without N, O, F or Cl: in our tests Ce was trivalent in all 30 such compounds that had a gap and a measured structure, though most of their formulas ask for that. So the real crystal, if it exists, may have moments on Ce, and then a narrower gap or none, whatever the method's usual error."]}, "run_times": {"this_property": ["Our DFT code, r²SCAN+rVV10 single point with density of states, 2 runs (11 atoms, 6×6×6 k-mesh, 11×11×11 k-mesh for the density of states): 2.8 to 3.6 min each on 16 vCPUs (Intel Xeon).", "Of these, the runs added for the analysis of the shells (methods run: r²SCAN+rVV10) used 44 vCPU-minutes.", "Of these, the runs added for the analysis of the band edges (methods run: r²SCAN+rVV10) used 58 vCPU-minutes.", "A calculation may also rest on runs that weren't added for it."]}}